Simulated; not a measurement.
{"formula": "Cd2InBi5", "space_group": "Cm", "property": "plasma frequency and Fermi velocity", "method": {"name": "r²SCAN+rVV10", "program": "The DFT code and BoltzTraP2 26.3.1", "known_error": "In our tests on 28 metals, its plasma frequencies missed the measured ones by 13% in the median and were mostly too high, most of all in the magnets Fe and FeSn, at 1.7 and 2.6 times the measured."}, "notes": ["BoltzTraP2 interpolated the bands from 5052 irreducible k-points. The sums over the Fermi surface are at 300 K, without spin–orbit coupling. The plasma frequency is Drude's, unscreened. All electrons are taken to have one mean free path λ, which isn't calculated. Correlations that make electrons heavier are left out."], "values": {"plasma_frequency_eV": 3.94, "rms_fermi_velocity_1e5_m_per_s": 6.69, "resistivity_times_mean_free_path_1e-16_ohm_m2": 22.6, "lowest_plasma_frequency_eV": 3.68, "highest_plasma_frequency_eV": 4.07, "resistivity_times_mean_free_path_along_best_axis_1e-16_ohm_m2": 21.3, "resistivity_times_mean_free_path_along_worst_axis_1e-16_ohm_m2": 25.4}, "structure": {"cell": {"a": 9.249, "b": 9.614, "c": 7.018, "beta": 130.67}, "sites": [["Cd", "2a", 0, 0, 0], ["Cd", "2a", 0.3493, 0, 0.5149], ["In", "2a", -0.0027, 0, 0.5293], ["Bi", "2a", 0.3997, 0, 0.1251], ["Bi", "4b", 0.1781, 0.3301, 0.9829], ["Bi", "4b", 0.219, 0.2859, 0.5695]], "relaxed_in": "r²SCAN+rVV10", "starting_structure": "a calculated one from the Alexandria database"}, "ground_state": {"method": "r²SCAN+rVV10", "program": "dft", "energy_above_hull_meV_per_atom": 105, "magnetic_order": "none"}, "notes_on_the_results": {"notes": ["The plasma frequency is 4.07 eV along b, 4.06 at 7° from the normal to the ab plane and 3.68 at 7° from a, with a root mean square of 3.94. On their own k-mesh, these sums have 0.39 states per eV and atom at the Fermi level.", "The resistivity times λ is 21.3 × 10⁻¹⁶ Ω m² along b, 21.5 at 7° from the normal to the ab plane and 25.4 at 7° from a, with a harmonic mean of 22.6."]}, "run_times": {"this_property": ["r²SCAN+rVV10 single point with band energies, 11 runs (8 atoms, 192 k-points): from 17 s (bands at 91 k-points) to 3.1 min (bands at 1,684 k-points) on 16 vCPUs, summing to 12 min.", "BoltzTraP2, band interpolation and Boltzmann transport, 4 runs (8 atoms): from 5 s (5 bands, 91 irreducible k-points) to 17 s (6 bands, 1,910 irreducible k-points) on 4 vCPUs (Intel Xeon), summing to 35 s.", "BoltzTraP2, band interpolation and Boltzmann transport (8 atoms, 6 bands, 5,052 irreducible k-points): 80 s on 32 vCPUs (AMD EPYC).", "Together these used 3.9 vCPU-hours."]}}